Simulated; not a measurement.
{"formula": "Cs2AgZn2F7", "space_group": "I4/mmm", "property": "band gap", "method": {"name": "HSE06, without phonons or spin–orbit coupling, but for the values that name the coupling", "program": "dft"}, "notes": ["The change that spin–orbit coupling makes to the gap is from HSE06 made self-consistent with it.", "Coordinates of k are in the reciprocal axes of the conventional cell."], "values": {"band_gap_eV": 5.15, "gap_type": "indirect, but nearly direct", "valence_top_at": "zone-boundary point k = (0.5, 0, 0.5)", "conduction_bottom_at": "Γ", "least_direct_gap_eV": 5.17, "least_direct_gap_at": "Γ", "band_gap_with_spin_orbit_eV": 4.96, "gap_type_with_spin_orbit": "indirect", "least_direct_gap_with_spin_orbit_eV": 4.99}, "structure": {"cell": {"a": 4.145, "c": 22.482}, "sites": [["Cs", "4e", 0, 0, 0.1823], ["Ag", "2a", 0, 0, 0], ["Zn", "4e", 0, 0, 0.4134], ["F", "2b", 0, 0, 0.5], ["F", "4e", 0, 0, 0.3245], ["F", "8g", 0, 0.5, 0.0836]], "relaxed_in": "r²SCAN", "starting_structure": "a calculated one from the Alexandria database"}, "ground_state": {"method": "r²SCAN", "program": "dft", "energy_above_hull_meV_per_atom": 43, "band_gap_eV": 3.58, "magnetic_order": "none"}, "notes_on_the_results": {"on_the_method": {"known_error": "In our tests on ten ionic halides to which it gave 4 to 6 eV, HSE06 was 1.1 to 2.6 eV narrower than the measured band gap."}}, "run_times": {"this_property": ["HSE06 single point with band energies (12 atoms, 25 k-points, bands at 4 k-points): 14 s on 16 vCPUs (Intel Xeon).", "r²SCAN+SOC single point with band energies (12 atoms, 49 k-points, with a search for the band edges over many further k-points): 10 s on 16 vCPUs (AMD EPYC).", "HSE06+SOC single point with band energies (12 atoms, 25 k-points, bands at 2 k-points): 92 s on 16 vCPUs (Intel Xeon).", "Together these used 31 vCPU-minutes."]}}